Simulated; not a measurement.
{"formula": "NaSrInAs2", "space_group": "C2/m", "property": "relaxed structure and formation energy", "method": {"name": "r²SCAN+rVV10", "program": "dft"}, "notes": ["A learned potential took the relaxation's first steps, and DFT finished it. No distortion of lower symmetry was looked for, except any that an order of spins or orbitals brings, so the crystal may be unstable against one.", "The hull is built from a list of measured and predicted phases of these elements, in the same method. Most of those were relaxed by a learned potential and then loosely by DFT, which in a few left the potential's cell as it was.", "A label such as As1 counts that element's sites, in the structure's order.", "The formation energy is relative to bcc Na, fcc Sr (ferromagnetic in r²SCAN+rVV10, unlike the real metal; the moments lower that metal by about 8 meV per Sr atom), fcc In and grey As.", "Our list of phases has no other structure of this formula, so none was compared."], "caution": "Some of these results are doubtful; see the notes after them.", "structure": {"cell": {"a": 15.747, "b": 4.408, "c": 10.775, "beta": 129.76}, "sites": [["Na", "4i", 0.1452, 0, 0.3987], ["Sr", "4i", 0.2814, 0, 0.8587], ["In", "4i", 0.4564, 0, 0.3103], ["As", "4i", 0.0868, 0, 0.8713], ["As", "4i", 0.3351, 0, 0.4072]], "relaxed_in": "r²SCAN+rVV10", "before_relaxation": {"source": "a calculated one from the Alexandria database", "space_group": "C2/m", "cell": {"a": 16.165, "b": 4.474, "c": 10.899, "beta": 130.15}, "sites": [["Na", "4i", 0.1438, 0, 0.3957], ["Sr", "4i", 0.2756, 0, 0.8559], ["In", "4i", 0.456, 0, 0.3097], ["As", "4i", 0.0882, 0, 0.8739], ["As", "4i", 0.3358, 0, 0.4075]]}}, "values": {"formation_energy_eV_per_atom": -0.81, "energy_above_hull_meV_per_atom": 65, "cohesive_energy_eV_per_atom": 3.18, "band_gap_eV": 0.55, "gap_is_direct": true, "least_direct_gap_eV": 0.55, "density_g_per_cm3": 4.34, "volume_Å3_per_atom": 28.75, "magnetic_order": "none", "dimensions_of_bonding": 3, "is_polar": false, "nearest_neighbours_Å": {"In–As": 2.69, "Na–As": 2.87, "Sr–As": 3.12}, "neighbours": {"Na": "4 As (1 at 2.87, 2 at 2.91 and 1 at 2.93 Å) and 2 In at 3.31 Å [NaAs₄, with angles of 98, 102, 110 and 130°]", "Sr": "5 As (2 at 3.12 and 3 at 3.15 Å) [SrAs₅ square pyramid]", "In": "4 As (1 at 2.69, 1 at 2.70 and 2 at 2.73 Å), 2 Na at 3.31 Å and 1 In at 3.38 Å [InAs₄ tetrahedron, angles 102 to 112°]", "As1": "2 In at 2.73 Å, 1 Na at 2.87 Å and 3 Sr at 3.15 Å", "As2": "2 In at 2.69 and 2.70 Å, 3 Na (2 at 2.91 and 1 at 2.93 Å) and 2 Sr at 3.12 Å"}, "shortest_distances_of_other_pairs_Å": {"Na–Na": 3.36, "Sr–In": 3.67, "Na–Sr": 3.95}, "lowest_mixture_of_other_formulas": [{"formula": "Sr3In2As4", "space_group": "Pnnm", "share_of_atoms": 0.6, "formation_energy_eV_per_atom": -1.067, "structure_is_by_analogy": true}, {"formula": "Na3InAs2", "space_group": "P2_1/c", "share_of_atoms": 0.4, "formation_energy_eV_per_atom": -0.589, "structure_is_from": "the Materials Project"}], "energy_above_that_mixture_meV_per_atom": 65}, "notes_on_the_results": {"notes": ["With a gap as narrow as this crystal's, r²SCAN+rVV10 can put the wrong valley lowest, as it does in Ge.", "Through its 4 As, Na shares edges with 2 Na, 1 Sr and 2 In, and corners with 2 Na (Na–As–Na 98°), 7 Sr and 4 In. Through its 5 As, Sr shares edges with 1 Na, 4 Sr and 3 In, and corners with 7 Na and 4 In. Through its 4 As, In shares edges with 2 Na, 3 Sr and 1 In, and corners with 4 Na, 4 Sr and 2 In (In–As–In 108°).", "No moments survive from a start with parallel spins.", "The band gap is direct, at Γ.", "At its size, the gap in r²SCAN+rVV10 is typically 20 to 40% too narrow, by our tests, and can be under half the real one."], "on_the_method": {"known_error": "On compounds with a large volume per atom in our tests, it missed measured formation enthalpies by 0.06 eV per atom and volumes by 1.7% on average. Its competing phases and elements may have used any of our builds. Put on one zero, their energies agreed within 0.13 meV per atom in nine of ten, but about one magnetic run in fifty ended in another state."}}, "run_times": {"relaxation_and_ground_state": ["The learned potential PET-MAD, first guess at the structure, which DFT may not use (10 atoms): 8 s on 4 vCPUs (Intel Xeon).", "r²SCAN+rVV10 single point (10 atoms, 40 k-points, spin-polarised): 20 s on 4 vCPUs (Intel Xeon).", "r²SCAN+rVV10 single point (10 atoms, 135 k-points): 8 s on 16 vCPUs (Intel Xeon).", "r²SCAN+rVV10 relaxation (10 atoms, 81 k-points, 5 steps): 10 s on 16 vCPUs (Intel Xeon).", "r²SCAN+rVV10 single point with band energies (10 atoms, 81 k-points, bands at 147 k-points): 13 s on 16 vCPUs (Intel Xeon).", "r²SCAN+rVV10 single point with band energies, 2 runs (10 atoms, 81 k-points): 16 s (bands at 15 k-points) and 20 s (bands at 10 k-points) on 4 vCPUs (Intel Xeon).", "Together these used 13 vCPU-minutes."]}}